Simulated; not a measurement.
{"material": "amorphous SiO₂/largely crystalline HfO₂ with an oxide layer of 75% Sr and 25% Tc", "family": "dipole layers between amorphous silica and largely crystalline hafnia", "design": {"dopant": "Tc", "codopant": "Sr", "share": 75}, "added_cations_1e14_per_cm2": {"Sr": 5.44, "Tc": 1.81}, "method": "Learned potentials made this structure. NEP89 quenched the two films, and PET-MAD relaxed them, and then, with every mass set to 25 u, melted the middle of the stack at 5000 K, held it at 3200 K for 4.5 ps, cooled it to 1400 K in 9 ps and then to 100 K, and relaxed it. r²SCAN at 500 eV (PAW, Γ point, dipole correction) then relaxed it for up to 12 steps, towards 0.12 eV/Å. Atoms tagged 0 stayed where the potentials put them, and those tagged 2 moved as one body. The undoped stacks' and crystalline oxides' values were calculated beforehand in the DFT code, with the same PAW files. A threshold shift is the vacuum step of a blank, which is the same stack with a layer of HfO₂, less this stack's. In trials with Tc alone, no chain of bonds joined the silica to the hafnia in 8 of 11 cells. The shift of such a cell is that of two separate faces with the oxide between them, and not of a bonded gate stack.", "check_against_measurements": "This method missed its check: for six elements, differences between mean shifts were 0.32 V off, where 0.25 was allowed and predicting no change gives 0.44. That supports a large change's direction, and not its size. The other quantities are unchecked. Measured with Sr alone, in other stacks: the most negative of five caps of unknown dose (Kirsch et al., Applied Physics Letters, 2008), whose shifts were 0.25 to 0.6 V in size (Sivasubramani et al., VLSI Symposium 2007). No measured shift was compared for Tc.", "limits": "There is no silicon channel, gate metal or fixed charge, and the layer was put at the interface by hand. The potentials have no explicit long-range electrostatics. PET-MAD's energies favour large dipoles more than r²SCAN's do, so it probably exaggerates differences between layers. The slab's free faces can set its gap. The melt's height is fixed by an assumed volume for each oxide, which the added thickness mostly repeats.", "note": "This is one small glass. Its step scatters from glass to glass by 0.6 to 1.2 V, depending on the layer, so only the mean of many is a prediction. A state's shares are as the DFT code divides it among the atoms, and another division would give other shares.", "zero_of_the_shifts": "The blank only adds HfO₂ to HfO₂, which should shift nothing, yet its vacuum step lies 0.26 ± 0.05 V from that of the stack with no layer, for an unknown cause. So the zero of these shifts is unsure by about that much, and those from the blank were mostly more negative than the measured ones.", "threshold_shift_of_all_cells_V": {"mean": -0.883, "standard_error": 0.09, "cells": 110, "mean_from_the_stack_with_no_layer": -0.602}, "r2SCAN": {"vacuum_step_hafnia_less_silica_eV": -2.109, "slab_gap_eV": 0.738, "highest_filled_state_shares": {"Si": 0.03, "O": 0.94, "Hf": 0.0, "Sr": 0.02, "Tc": 0.0}, "lowest_empty_state_shares": {"Si": 0.0, "O": 0.47, "Hf": 0.02, "Sr": 0.01, "Tc": 0.5}, "threshold_shift_V": 0.483, "largest_force_left_eV_per_angstrom": 0.505, "dopants": {"Sr": {"effective_coordination_number": 4.9, "oxygen_bond_angstrom": 2.496, "share_of_its_oxygens_on_Si": 0.7, "share_of_its_oxygens_on_Hf": 0.3}, "Tc": {"effective_coordination_number": 4.55, "oxygen_bond_angstrom": 1.778, "share_of_its_oxygens_on_Si": 0.0, "share_of_its_oxygens_on_Hf": 0.56}}, "Si_O_Si_bridges": 41, "oxygens_on_one_Si": 14, "O_O_bonds": 0}, "structure_from_the_learned_potentials": {"cell_angstrom": [10.5, 10.5, 30.0], "elements": "Si Si O O Si O O Si O Si Si Si O O O O Si Si O O O O Si O O O O O Si O Si O O O O O Si O Si O Si O O O O O O O O O Si O Si Si Si Si O Si O O O O O Si Si O O O O O O Si O O O O O O Hf O O O O O Hf O O Hf O Hf O O Hf O O O Hf Hf O Hf Hf O O Hf O O O O Hf Hf O Hf Hf Hf O O O O Hf O O O O O O O Hf O Hf Hf O O Hf O O O O Hf Hf Hf O Hf O O Sr O Sr O O O Tc O O Sr O O Sr O O Sr O O Sr O Tc", "tags": "100111101110010111010010101001011010100111000111111010001110000100111010112212212112222221111121121222211212222121211112221111112122212121211122111111111111111111111", "positions_angstrom": [[8.338, 7.374, 14.02], [10.06, 7.42, 6.333], [2.42, 7.739, 7.472], [3.744, 8.047, 9.742], [0.301, 8.073, 15.902], [0.574, 3.45, 9.477], [6.132, 5.66, 10.07], [6.4, 3.985, 6.88], [5.322, 10.345, 10.496], [5.857, 5.148, 18.954], [7.972, 2.224, 11.468], [7.18, 6.887, 6.027], [9.618, 8.591, 7.385], [8.604, 6.368, 12.67], [2.889, 2.609, 8.396], [0.677, 9.567, 9.866], [0.378, 3.517, 11.108], [7.373, 4.697, 9.645], [6.654, 5.325, 5.937], [0.124, 5.082, 11.57], [2.307, 5.9, 5.676], [6.117, 7.909, 5.297], [4.943, 5.185, 11.075], [0.992, 3.598, 6.87], [4.048, 4.222, 10.087], [8.722, 7.001, 5.468], [9.832, 7.646, 10.795], [6.251, 1.048, 8.444], [8.091, 9.01, 7.75], [7.263, 6.445, 14.798], [3.432, 8.661, 8.322], [2.675, 0.566, 10.614], [0.211, 9.674, 19.215], [0.709, 1.144, 8.317], [5.353, 4.4, 12.397], [4.889, 4.062, 7.449], [9.471, 6.176, 11.275], [2.571, 5.163, 8.15], [4.986, 8.916, 5.922], [0.325, 9.516, 12.507], [1.675, 0.189, 9.33], [9.744, 7.205, 14.963], [0.806, 8.001, 5.429], [0.138, 6.085, 7.094], [6.625, 2.439, 6.299], [3.831, 9.067, 12.128], [7.771, 0.858, 10.663], [7.93, 8.901, 13.786], [9.531, 2.646, 11.528], [8.679, 5.514, 10.033], [3.34, 7.774, 11.271], [2.778, 10.134, 8.315], [0.521, 8.662, 11.218], [1.266, 2.675, 8.205], [3.678, 4.028, 8.516], [6.469, 0.862, 6.819], [1.536, 2.9, 11.949], [4.003, 0.071, 11.453], [7.224, 3.402, 10.631], [7.447, 4.266, 8.079], [7.717, 10.283, 6.763], [4.834, 8.659, 7.528], [3.55, 8.438, 5.235], [6.689, 0.14, 9.716], [1.484, 5.181, 6.925], [7.299, 7.582, 7.513], [0.109, 1.277, 17.73], [7.576, 9.38, 9.226], [7.53, 1.966, 13.0], [5.354, 0.035, 5.894], [1.767, 7.612, 11.391], [2.321, 7.546, 5.857], [2.739, 10.395, 18.832], [7.7, 0.786, 21.139], [3.571, 4.401, 24.714], [6.016, 7.895, 24.762], [10.098, 7.81, 20.851], [6.336, 6.144, 22.95], [7.453, 0.896, 23.229], [5.106, 4.418, 20.23], [3.615, 6.14, 22.753], [1.832, 7.716, 15.956], [8.106, 9.49, 18.944], [8.87, 9.643, 22.753], [7.453, 4.395, 23.236], [8.824, 7.896, 24.71], [3.57, 0.896, 24.705], [2.204, 7.893, 23.231], [6.011, 0.891, 24.754], [4.156, 2.508, 20.423], [4.917, 7.973, 20.741], [0.181, 2.286, 15.074], [0.789, 7.652, 19.288], [2.424, 0.893, 21.136], [8.817, 0.898, 24.706], [7.799, 2.539, 18.786], [3.864, 9.784, 20.587], [10.118, 6.143, 24.338], [7.631, 7.948, 21.062], [2.204, 4.395, 23.236], [4.869, 9.641, 24.333], [6.335, 2.646, 22.947], [1.09, 9.644, 22.951], [6.433, 8.218, 19.145], [6.622, 7.752, 17.307], [6.015, 4.39, 24.765], [2.337, 7.974, 20.872], [8.863, 2.649, 22.753], [4.867, 6.142, 24.341], [2.201, 0.895, 23.234], [3.614, 2.651, 22.755], [3.662, 6.383, 20.534], [7.456, 7.893, 23.235], [8.731, 2.448, 20.669], [1.085, 6.143, 22.944], [10.149, 0.888, 20.901], [7.215, 6.051, 19.326], [2.521, 2.714, 19.149], [1.132, 1.126, 19.535], [8.822, 4.401, 24.711], [3.617, 9.641, 22.749], [1.084, 2.644, 22.944], [4.61, 9.902, 16.034], [2.445, 4.608, 21.053], [4.964, 0.843, 21.0], [2.249, 6.243, 18.966], [4.221, 0.534, 17.555], [0.006, 3.076, 19.931], [10.116, 9.643, 24.34], [8.718, 6.197, 20.701], [0.766, 7.891, 24.761], [0.76, 0.895, 24.763], [4.866, 2.644, 24.34], [8.013, 4.33, 21.145], [0.764, 4.391, 24.761], [7.996, 3.43, 16.079], [3.573, 7.894, 24.704], [9.085, 9.665, 20.712], [10.115, 2.644, 24.338], [1.34, 4.397, 19.372], [5.087, 9.652, 18.811], [9.495, 10.169, 17.497], [6.34, 9.642, 22.942], [8.863, 6.146, 22.753], [9.57, 0.395, 13.665], [2.535, 1.538, 16.53], [7.31, 4.357, 13.654], [10.207, 5.799, 19.358], [4.088, 6.423, 11.678], [5.106, 2.023, 18.646], [1.39, 2.788, 16.152], [7.891, 0.856, 16.804], [2.382, 3.809, 15.209], [3.449, 3.113, 13.015], [6.23, 4.34, 17.627], [0.808, 3.959, 17.319], [6.017, 10.499, 14.167], [4.397, 1.016, 12.669], [10.314, 9.655, 15.732], [8.269, 6.076, 16.941], [4.803, 6.385, 18.727], [10.16, 7.888, 17.476], [4.268, 7.572, 16.42], [5.63, 1.99, 16.197], [7.032, 2.472, 17.164]]}, "structure_after_r2SCAN": {"cell_angstrom": [10.5, 10.5, 30.0], "elements": "Si Si O O Si O O Si O Si Si Si O O O O Si Si O O O O Si O O O O O Si O Si O O O O O Si O Si O Si O O O O O O O O O Si O Si Si Si Si O Si O O O O O Si Si O O O O O O Si O O O O O O Hf O O O O O Hf O O Hf O Hf O O Hf O O O Hf Hf O Hf Hf O O Hf O O O O Hf Hf O Hf Hf Hf O O O O Hf O O O O O O O Hf O Hf Hf O O Hf O O O O Hf Hf Hf O Hf O O Sr O Sr O O O Tc O O Sr O O Sr O O Sr O O Sr O Tc", "tags": "100111101110010111010010101001011010100111000111111010001110000100111010112212212112222221111121121222211212222121211112221111112122212121211122111111111111111111111", "positions_angstrom": [[8.088, 7.781, 13.629], [10.06, 7.42, 6.333], [2.42, 7.739, 7.472], [3.671, 7.991, 9.731], [-0.422, 8.833, 15.77], [0.721, 3.457, 9.55], [6.05, 5.674, 10.089], [6.4, 3.985, 6.88], [5.172, 10.198, 10.309], [5.137, 6.086, 18.572], [7.895, 2.282, 11.42], [7.18, 6.887, 6.027], [9.618, 8.591, 7.385], [8.552, 6.605, 12.496], [2.889, 2.609, 8.396], [0.739, 9.608, 9.978], [0.298, 3.426, 11.123], [7.315, 4.776, 9.612], [6.654, 5.325, 5.937], [-0.155, 4.944, 11.59], [2.307, 5.9, 5.676], [6.117, 7.909, 5.297], [4.857, 5.169, 11.095], [0.992, 3.598, 6.87], [3.981, 4.233, 10.088], [8.722, 7.001, 5.468], [9.974, 7.59, 10.628], [6.251, 1.048, 8.444], [8.091, 9.01, 7.75], [6.913, 6.937, 14.34], [3.432, 8.661, 8.322], [2.656, 0.684, 10.6], [-0.444, 10.623, 18.777], [0.709, 1.144, 8.317], [5.196, 4.334, 12.402], [4.889, 4.062, 7.449], [9.419, 6.212, 11.162], [2.571, 5.163, 8.15], [4.986, 8.916, 5.922], [0.255, 9.36, 12.597], [1.689, 0.212, 9.333], [9.344, 7.746, 14.796], [0.806, 8.001, 5.429], [0.138, 6.085, 7.094], [6.625, 2.439, 6.299], [3.731, 9.138, 12.099], [7.409, 0.888, 10.83], [7.768, 9.284, 13.254], [9.492, 2.4, 11.125], [8.605, 5.651, 9.896], [3.342, 7.787, 11.281], [2.778, 10.134, 8.315], [0.556, 8.607, 11.261], [1.266, 2.675, 8.205], [3.678, 4.028, 8.516], [6.469, 0.862, 6.819], [1.248, 2.801, 12.242], [3.999, 0.104, 11.37], [7.226, 3.532, 10.657], [7.447, 4.266, 8.079], [7.717, 10.283, 6.763], [4.834, 8.659, 7.528], [3.55, 8.438, 5.235], [6.597, 0.099, 9.706], [1.484, 5.181, 6.925], [7.299, 7.582, 7.513], [-0.534, 2.19, 17.252], [7.62, 9.431, 9.238], [7.691, 2.241, 13.007], [5.354, 0.035, 5.894], [1.787, 7.55, 11.491], [2.321, 7.546, 5.857], [2.089, 11.386, 18.399], [7.024, 1.768, 20.747], [2.863, 5.383, 24.306], [5.308, 8.878, 24.354], [9.42, 8.769, 20.391], [5.628, 7.126, 22.541], [6.745, 1.878, 22.821], [4.376, 5.371, 19.852], [2.907, 7.122, 22.345], [1.089, 8.637, 16.278], [7.408, 10.469, 18.552], [8.162, 10.625, 22.344], [6.745, 5.377, 22.827], [8.116, 8.878, 24.302], [2.862, 1.878, 24.296], [1.496, 8.875, 22.823], [5.303, 1.873, 24.346], [3.269, 3.578, 20.264], [4.234, 8.971, 20.32], [-0.536, 3.246, 14.672], [0.122, 8.576, 18.818], [1.725, 1.926, 20.728], [8.109, 1.88, 24.298], [7.208, 3.387, 18.377], [3.179, 10.783, 20.129], [9.41, 7.125, 23.93], [6.943, 8.912, 20.653], [1.496, 5.377, 22.828], [4.161, 10.624, 23.925], [5.627, 3.628, 22.539], [0.382, 10.626, 22.543], [5.764, 9.175, 18.684], [5.941, 8.715, 16.829], [5.307, 5.373, 24.357], [1.66, 8.969, 20.466], [8.155, 3.631, 22.345], [4.159, 7.124, 23.933], [1.493, 1.878, 22.826], [2.906, 3.634, 22.347], [2.995, 7.386, 20.151], [6.748, 8.875, 22.827], [8.074, 3.404, 20.25], [0.377, 7.125, 22.536], [9.475, 1.831, 20.453], [6.503, 6.999, 18.933], [1.95, 3.658, 18.698], [0.453, 2.064, 19.058], [8.114, 5.383, 24.303], [2.909, 10.623, 22.341], [0.376, 3.626, 22.536], [3.959, 10.794, 15.596], [1.78, 5.446, 20.668], [4.236, 1.925, 20.428], [1.596, 7.153, 18.651], [3.582, 1.453, 17.049], [-0.628, 3.986, 19.466], [9.408, 10.625, 23.932], [8.038, 7.164, 20.284], [0.058, 8.874, 24.353], [0.052, 1.878, 24.355], [4.158, 3.626, 23.932], [7.341, 5.294, 20.728], [0.056, 5.374, 24.353], [7.295, 4.304, 15.892], [2.865, 8.876, 24.295], [8.408, 10.615, 20.302], [9.407, 3.626, 23.93], [0.692, 5.318, 18.927], [4.398, 10.588, 18.365], [8.809, 11.093, 17.1], [5.632, 10.624, 22.533], [8.155, 7.128, 22.345], [10.001, 0.891, 13.165], [1.925, 2.474, 15.955], [7.224, 4.653, 13.482], [9.568, 6.693, 18.997], [4.132, 6.476, 11.729], [4.791, 2.84, 17.98], [0.766, 3.757, 15.62], [7.14, 1.64, 16.394], [1.704, 4.714, 14.588], [3.397, 3.007, 13.239], [5.474, 5.244, 17.272], [0.278, 4.912, 16.85], [6.176, 10.921, 14.11], [4.498, 1.093, 12.499], [9.647, 10.395, 15.402], [7.529, 6.83, 16.577], [4.122, 7.356, 18.334], [9.204, 8.771, 17.221], [3.552, 8.463, 16.01], [4.99, 2.902, 15.569], [6.264, 3.23, 16.82]]}, "run_times": ["melt and quench of 2 cells with the learned potential PET-MAD, 64 runs (165 atoms): 2,570 to 5,866 s each on 4 vCPUs (AMD EPYC, Intel Xeon).", "r²SCAN relaxation, 127 runs (165 atoms): 171 to 1,228 s each on 16 vCPUs (AMD EPYC, Intel Xeon).", "HSE06 single point, 4 runs (165 atoms): 699 to 2,235 s each on 16 vCPUs (AMD EPYC, Intel Xeon)."]}